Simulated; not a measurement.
{"formula": "NiRh2Te4", "space_group": "Fd-3m", "property": "band gap", "method": {"name": "HSE06, without phonons or spin–orbit coupling, but for the values that name the coupling", "program": "dft", "known_error": "In our tests HSE06 closed several narrow gaps, of up to 0.3 eV, and an optical one of 0.75 eV. A zero can also be false where the real crystal has a lower symmetry."}, "notes": ["The calculation keeps the crystal's symmetry, so it could miss a gap that needs orbitals or charges to order, or atoms to pair."], "caution": "The crystal's structure or ground state is in some doubt; see the notes after the results.", "values": {"band_gap_eV": 0.0, "band_gap_with_spin_orbit_eV": 0.0}, "structure": {"origin_choice": 2, "cell": {"a": 10.85}, "sites": [["Ni", "8a", 0.125, 0.125, 0.125], ["Rh", "16d", 0.5, 0.5, 0.5], ["Te", "32e", 0.2555, 0.2555, 0.2555]], "relaxed_in": "r²SCAN", "starting_structure": "a guess, made by putting other elements into another crystal's structure, and relaxing or resizing it with learned potentials"}, "ground_state": {"method": "r²SCAN", "program": "dft", "energy_above_hull_meV_per_atom": 0, "band_gap_eV": 0.0, "band_gap_with_spin_orbit_eV": 0.0, "magnetic_order": "none"}, "notes_on_the_results": {"notes": ["When HSE06 is made self-consistent with spin–orbit coupling, there is still no gap.", "The remaining notes are on the crystal's structure and ground state.", "Learned potentials relaxed some other structures of this formula and put them higher, and DFT didn't calculate them, so one may still be lower."]}, "run_times": {"this_property": ["HSE06 single point with band energies (14 atoms, 4×4×4 k-mesh, bands at 2 k-points): 39 s on 16 vCPUs (Intel Xeon).", "HSE06 single point (14 atoms, 4×4×4 k-mesh): 57 s on 16 vCPUs (Intel Xeon).", "r²SCAN+SOC single point with band energies (14 atoms, 5×5×5 k-mesh, with a search for the band edges over many further k-points): 13 s on 16 vCPUs (AMD EPYC).", "HSE06+SOC single point with band energies (14 atoms, 4×4×4 k-mesh, bands at 2 k-points): 4.8 min on 32 vCPUs (AMD EPYC).", "Together these used 3.1 vCPU-hours."]}}